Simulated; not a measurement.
{"formula": "Mg3Mn3(AsO4)4", "space_group": "P2_1/c", "property": "refractive index and optical absorption", "method": {"name": "r²SCAN+U by independent particles, moved to HSE06's gap, without excitons, local fields, phonons or spin–orbit coupling", "program": "dft", "known_error": "We have no test on magnets, and in our tests on 54 other crystals with direct gaps over 1.2 eV, it missed the refractive index measured below the gap by 3% on average."}, "notes": ["In a magnet one shift for all transitions is crude, and those within an ion's own shell, which colour many such crystals, are missing.", "The onsets share the error of HSE06's gap. In our tests on eight chalcogenides of divalent manganese, HSE06 missed the measured gap by 0.3 eV on average, and was about 1 eV too narrow in the one oxide.", "The remaining notes are on the crystal's structure and ground state.", "In our tests on oxides of divalent Mn or Ni, the gap in r²SCAN with a U was mostly too narrow, by up to 1.8 eV.", "r²SCAN+U can choose the wrong magnetic order, or give one to a crystal that really has none."], "structure": {"cell": {"a": 8.512, "b": 5.188, "c": 16.191, "beta": 112.04}, "sites": [["Mg", "2a", 0, 0, 0], ["Mg", "4e", 0.3146, 0.0549, 0.2895], ["Mn", "2d", 0.5, 0, 0.5], ["Mn", "4e", 0.1968, 0.512, 0.3749], ["As", "4e", 0.0357, 0.0099, 0.6464], ["As", "4e", 0.4172, -0.0015, 0.1081], ["O", "4e", 0.0223, 0.6885, 0.6266], ["O", "4e", 0.0782, 0.1836, 0.5722], ["O", "4e", 0.1587, 0.5906, 0.8495], ["O", "4e", 0.182, 0.0968, 0.7476], ["O", "4e", 0.25, 0.5586, 0.5133], ["O", "4e", 0.3937, 0.5812, 0.7011], ["O", "4e", 0.4293, 0.2091, 0.9011], ["O", "4e", 0.4935, 0.7085, 0.8903]], "relaxed_in": "r²SCAN+U (U = 1.7 eV on Mn)", "starting_structure": "a calculated one from the Materials Project"}, "values": {"refractive_index_at_long_wavelengths": 1.74, "electronic_permittivity": 3.01, "refractive_index_at_589_nm": 1.76, "refractive_index_at_589_nm_by_polarisation": {"at 9° from a": 1.74, "along b": 1.77, "nearly perpendicular to the ab plane": 1.78}, "birefringence_at_long_wavelengths": 0.038, "birefringence_at_589_nm": 0.041, "abbe_number": 43, "onset_of_direct_absorption_at_1_per_μm_eV": 4.62, "onset_above_band_gap_eV": 0.97, "onset_of_direct_absorption_at_10_per_μm_eV": 5.75, "direct_absorption_at_589_nm_per_μm": 0, "efficiency_of_an_ideal_solar_cell_0.5_μm_thick_by_direct_absorption_percent": 0.0}, "ground_state": {"method": "r²SCAN+U", "program": "dft", "energy_above_hull_meV_per_atom": 39, "magnetic_order": "antiferromagnetic"}, "notes_on_the_results": {"notes": ["Every transition is moved up by 1.04 eV, which makes the least direct gap 3.65 eV, as in HSE06. That is also its band gap, to within 0.02 eV.", "The transition across r²SCAN+U's least direct gap is forbidden or nearly so: its Kane energy 2|p|²/m is under 0.01 eV. The first transition at that point whose mean Kane energy is 1 eV or more lies 1.85 eV higher.", "Direct absorption that is under 1 per μm, but can still matter in a thick piece, begins at the least direct gap of 3.65 eV.", "Some polarisation reaches 1 per μm at 4.45 eV, and at 4.94 eV all of them do, a spread of 0.48 eV. The first polarisation lies nearly perpendicular to the ab plane and the last at 5° from a, 78° apart."]}, "run_times": {"this_property": ["HSE06 single point with band energies (104 atoms, 4 k-points, bands at 1 k-point, spin-polarised): 2.3 min on 32 vCPUs (AMD EPYC).", "r²SCAN+U single point with independent-particle optics (104 atoms, 30 k-points, 813 bands, k·p interpolation between the k-points, spin-polarised): 13 min on 32 vCPUs (Intel Xeon).", "r²SCAN+U single point with independent-particle optics (104 atoms, 30 k-points, 1 k-point for the optics, 216 empty bands, spin-polarised): 44 min on 16 vCPUs (Intel Xeon).", "Together these used 20 vCPU-hours."]}}